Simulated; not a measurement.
{"material": "amorphous Al₅₁La₃₃Ta₁₆ oxide", "nominal_atomic_percent": {"Al": 19.17, "La": 12.41, "O": 62.41, "Ta": 6.02}, "how_its_cells_were_made": "The learned potential PET-MAD-S 1.6 cooled 6 melts of about 100 atoms (starting temperature 3500 to 3800 K) at 76 to 83 K/ps, with its pressure corrected to DFT's, to 45% of their starting temperature, and then to 300 K in a few ps. VASP, in r²SCAN+rVV10 without spin, then relaxed each glass's atoms and volume at 0 K. Springs kept the hot anions from pairing. So fast a quench leaves more disorder than a real glass has, and the composition may really crystallise or unmix.", "cells": 6, "density": {"method": "The volume that VASP's r²SCAN+rVV10 gave after the learned potential's quench.", "known_error": "It was 4% from the measured density (root mean square) in 45 oxide glasses and dense films.", "g_per_cm3": 5.36}, "thermal_conductivity": {"method": "Calculated by the harmonic theory of Allen and Feldman, in r²SCAN+rVV10 without spin, by our plane-wave PAW DFT code. That relaxed each cell's atoms again at its volume, to 0.003 eV/Å, and found its force constants by perturbation theory, at 500 eV and Γ. They were interpolated to 4×4×4 wavevectors, with the long-ranged forces of the Born charges. A mode's diffusivity sums its couplings to the others by the heat flux, and we gave that sum's delta function a Gaussian's standard deviation of 1.1 to 1.2 meV, which is four spacings of the lower half of the modes. The modes have Bose–Einstein statistics, and the structure is frozen at every temperature. Anharmonicity, the long free paths of sound waves, any electrons' heat and a film's interfaces are left out.", "known_error": "It usually reads low, and it failed its check on films. For about 55 bulk oxide glasses at room temperature, it gave a median 0.8 of the measured value, and 0.65 to 1.1 for eight in ten. About a quarter of those were measured as diffusivities, which we multiplied by our own heat capacities. For 19 oxide and nitride films the median was 0.8 too, but that range was 0.5 to 1.6, and it predicted the changes between one laboratory's films no better than assuming none. In–Zn and In–Ga–Zn oxides read 0.45 to 0.75, and no oxide of Hf or Zr could be checked. Other temperatures are nearly unchecked, and the cold values can be much lower still, as Si₃N₄'s was at 100 K.", "numerical_tests": "In tests on three to fourteen oxide cells each, other k-points, a higher cutoff or HSE06 moved the value at 300 K by under 2%. Twice the atoms moved Al₂O₃'s by 2%, and SiO₂'s by −1 ± 8%. VASP's force constants, with our own sum, agreed within 3% in two cells.", "at_300_k_w_per_m_k": 0.789, "its_standard_error_over_the_cells": 0.006, "by_cell_at_300_k_w_per_m_k": {"1": 0.789, "2": 0.78, "3": 0.783, "4": 0.809, "5": 0.772, "6": 0.802}, "thermal_diffusivity_at_300_k_mm2_per_s": 0.353, "by_temperature_w_per_m_k": {"100 K": 0.376, "150 K": 0.53, "200 K": 0.645, "250 K": 0.728, "300 K": 0.789, "400 K": 0.867, "500 K": 0.911, "600 K": 0.938}}, "minimum_thermal_conductivity": {"method": "Cahill and Pohl's formula, for comparison, with the speeds of sound from Voigt's averages of VASP's r²SCAN+rVV10 elastic constants. For those a learned potential proposed how the ions follow a strain.", "known_error": "For about 75 oxides and nitrides, the value at 300 K was a median 1.0 times the measured one, and 0.7 to 1.6 for eight in ten. Such cells' Young's moduli average about a fifth under the measured ones, so the speeds are probably a tenth low.", "longitudinal_and_transverse_speeds_km_per_s": [5.11, 2.65], "at_300_k_w_per_m_k": 0.92, "at_high_temperature_w_per_m_k": 1.0}, "thermodynamics": {"method": "Our harmonic sums over the same r²SCAN+rVV10 modes of our DFT code, at constant volume.", "known_error": "They weren't checked against measurements. They leave out anharmonicity, expansion, the glass transition and the configurational entropy.", "heat_capacity_j_per_g_k": {"100 K": 0.17, "150 K": 0.255, "200 K": 0.323, "250 K": 0.376, "300 K": 0.417, "400 K": 0.471, "500 K": 0.502, "600 K": 0.522}, "vibrational_entropy_at_300_k_j_per_k_and_mole_of_atoms": 18.9, "zero_point_energy_mev_per_atom": 74.4}, "vibrations": {"method": "Our sums over the same harmonic r²SCAN+rVV10 modes and Allen–Feldman diffusivities of our DFT code, with the cells pooled. A participation ratio is 1 where all atoms share a mode's energy equally.", "known_error": "They weren't checked against measurements. In four cells of various glasses, VASP's wavenumbers agreed within about 5 cm⁻¹ (root mean square). So small a cell describes the lowest band poorly, and overstates a localised mode's participation ratio.", "columns": ["per cent of the modes", "their mean diffusivity in mm²/s", "per cent of the conductivity at 300 K", "their mean participation ratio at Γ", "per cent of the infrared intensity at Γ, by the Born charges of every cell"], "by_wavenumber_per_cm": {"0 to 100": [9.4, 0.54, 19.6, 0.18, 1.3], "100 to 200": [16.7, 0.362, 22.7, 0.32, 7.2], "200 to 300": [15.6, 0.345, 18.6, 0.43, 11.6], "300 to 400": [14.3, 0.362, 16.1, 0.4, 14.3], "400 to 500": [11.2, 0.337, 10.2, 0.37, 12.8], "500 to 600": [8.5, 0.248, 4.8, 0.28, 12.8], "600 to 700": [8.5, 0.252, 3.9, 0.25, 16.3], "700 to 800": [8.0, 0.212, 2.5, 0.19, 12.7], "800 to 900": [5.9, 0.188, 1.3, 0.15, 8.1], "900 to 1000": [1.9, 0.085, 0.1, 0.05, 2.5], "1000 to 1100": [0.1, 0.074, 0.0, 0.03, 0.3]}}, "dielectric_response": {"method": "Perturbation theory in r²SCAN+rVV10 by our DFT code, on a shifted 2×2×2 mesh, with the ions' part from the harmonic modes at Γ. One soft mode can dominate that part in a cell, so these are medians over every cell.", "known_error": "These weren't themselves checked against measurements. In 356 oxide cells both constants were a median 2% above those of a method in VASP, whose static constant erred by about 25% against measured oxides. That one was 1.6 to 1.8 times too high for five of nine films with much La or Zr, and only 0.4 to 0.6 of the four highest measured constants, those of Nb₂O₅, SrTa₂O₆, LaLuO₃ and a bismuth borate.", "electronic_dielectric_constant": 3.56, "static_dielectric_constant": 15.6, "mean_born_charges_e": {"Al": 2.79, "La": 4.08, "O": -2.18, "Ta": 5.27}}, "run_times": ["r²SCAN+rVV10 relaxation, perturbation theory with a field and Allen–Feldman sums in our DFT code, 6 runs (96 to 101 atoms): 542 to 903 s each on 16 vCPUs (AMD EPYC)."]}